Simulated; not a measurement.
{"formula": "Y3GeS6", "space_group": "Cmc2_1", "property": "relaxed structure and formation energy", "method": {"name": "r²SCAN", "program": "dft", "known_error": "On compounds other than oxides and halides in our tests, it missed measured formation enthalpies by 0.06 eV per atom and volumes by 1.6% on average. Its competing phases and elements may have used any of our builds. Put on one zero, their energies agreed within 0.13 meV per atom in nine of ten, but about one magnetic run in fifty ended in another state."}, "notes": ["A learned potential took the relaxation's first steps, and DFT finished it. No distortion of lower symmetry was looked for, except any that an order of spins or orbitals brings, so the crystal may be unstable against one.", "In our tests the cohesive energies of 22 transition metals missed by 0.4 eV per atom on average, and a compound carries its elements' errors in proportion.", "A label such as Y1 counts that element's sites, in the structure's order.", "The formation energy is relative to hcp Y (ferromagnetic in r²SCAN, unlike the real metal; the moments lower that metal by about 40 meV per Y atom), diamond Ge and orthorhombic S₈.", "r²SCAN can choose the wrong magnetic order, or give one to a crystal that really has none."], "caution": "Some of these results are doubtful; see the notes after them.", "structure": {"cell": {"a": 10.644, "b": 13.265, "c": 6.616}, "sites": [["Y", "4a", 0, 0.0983, 0], ["Y", "8b", 0.1853, 0.4, 0.0817], ["Ge", "4a", 0, 0.3045, 0.6242], ["S", "4a", 0, 0.2797, 0.2458], ["S", "4a", 0, 0.4658, 0.7897], ["S", "8b", 0.163, 0.0286, 0.2896], ["S", "8b", 0.1654, 0.2336, 0.8003]], "relaxed_in": "r²SCAN", "before_relaxation": {"source": "a calculated one from the Alexandria database", "space_group": "Cmc2_1", "cell": {"a": 10.693, "b": 13.339, "c": 6.603}, "sites": [["Y", "4a", 0, 0.0981, 0], ["Y", "8b", 0.1856, 0.4008, 0.0818], ["Ge", "4a", 0, 0.3001, 0.6237], ["S", "4a", 0, 0.2826, 0.2488], ["S", "4a", 0, 0.4636, 0.7767], ["S", "8b", 0.162, 0.0289, 0.2902], ["S", "8b", 0.1684, 0.2324, 0.8062]]}}, "values": {"formation_energy_eV_per_atom": -1.818, "cohesive_energy_eV_per_atom": 5.21, "band_gap_eV": 0.22, "gap_is_direct": false, "least_direct_gap_eV": 0.45, "density_g_per_cm3": 3.78, "volume_Å3_per_atom": 23.35, "magnetic_order": "antiferromagnetic", "kind_of_order_is_decided_in_this_method": true, "net_moment_μB_per_formula_unit": 0.0, "dimensions_of_bonding": 3, "is_polar": true, "nearest_neighbours_Å": {"Ge–S": 2.31, "Y–S": 2.69}, "neighbours": {"Y1 and Y2": "7 S at 2.69 to 2.99 Å", "Ge": "4 S (2 at 2.31, 1 at 2.40 and 1 at 2.53 Å) [GeS₄, with angles of 98, 99, 117 and 125°]", "S1 and S4": "1 Ge at 2.31 to 2.53 Å and 3 Y at 2.76 to 2.90 Å", "S2": "1 Ge at 2.40 Å and 4 Y (2 at 2.90 and 2 at 2.99 Å)", "S3": "4 Y at 2.69 to 2.79 Å"}, "shortest_distances_of_other_pairs_Å": {"Y–Ge": 3.7, "Y–Y": 3.94}, "energy_above_hull_meV_per_atom": null}, "notes_on_the_results": {"notes": ["The energy above the hull has no value, since the competing phases weren't searched for spins that no one atom holds, which could lower them too. Nor were the elements, so the formation energy may be too low. The crystal's state without spin lies at least 81 meV per atom above the hull, by our list of measured and predicted phases in the same method, and perhaps much more.", "Through its 7 S, Y1 shares edges with 8 Y and 1 Ge, and corners with 2 Y and 1 Ge. Through its 7 S, Y2 shares a face with 1 Y, edges with 5 Y and 1 Ge, and corners with 5 Y and 3 Ge. Through its 4 S, Ge shares edges with 3 Y, and corners with 7 Y.", "The spin density's absolute value adds up to 0.91 μB per formula unit, and the moments within atomic spheres, without their signs, to 0.51. Before it's relaxed, this state lies 1.2 meV per atom below the one without spin, and 1.3 on a finer k-mesh. Another pattern of the spins is too close in energy to rank, so the pattern is in doubt, and with it the bands near the Fermi level. DFT often gives a crystal a spread spin that the real one lacks, so that spin, and any gap that it opens, may not be real.", "The band gap is indirect, from the zone-boundary point k = (0.5, 0.5, 0) to a point near k = (0.25, 0, 0.5). The least direct gap lies at a point near k = (0.32, 0, 0.5). Here k is in the reciprocal axes of the conventional cell.", "In r²SCAN, a gap as narrow as this crystal's is often half the real one, or less."]}, "run_times": {"relaxation_and_ground_state": ["The learned potential PET-MAD, first guess at the structure, which DFT may not use (20 atoms): 14 s on 4 vCPUs (AMD EPYC).", "r²SCAN single point, 2 runs (20 atoms): 43 s (80 k-points, light settings) and 75 s (24 k-points, spin-polarised) on 4 vCPUs (Intel Xeon).", "r²SCAN single point, 10 runs: from 17 s (20 atoms, 80 k-points, spin-polarised, light settings) to 2.2 min (40 atoms, 54 k-points, spin-polarised, light settings) on 16 vCPUs (Intel Xeon), summing to 8.4 min.", "r²SCAN relaxation (20 atoms, 90 k-points, 7 steps): 48 s on 16 vCPUs (Intel Xeon).", "r²SCAN single point, 3 runs (20 atoms, spin-polarised): from 12 min (200 k-points) to 36 min (256 k-points) on 4 vCPUs (Intel Xeon), summing to 64 min.", "r²SCAN single point, 2 runs (20 atoms, spin-polarised): 5.8 min (200 k-points) and 35 min (256 k-points) on 16 vCPUs (Intel Xeon).", "r²SCAN single point, 3 runs (spin-polarised): from 1.7 min to 3.6 min (both of those: 40 atoms, 128 k-points) on 16 vCPUs (Intel Xeon), summing to 8.6 min.", "r²SCAN single point, 14 runs: from 27 s (20 atoms, 48 k-points, light settings) to 3.8 min (40 atoms, 24 k-points, spin-polarised, light settings) on 4 vCPUs (Intel Xeon), summing to 27 min.", "r²SCAN relaxation (20 atoms, 90 k-points, spin-polarised, 7 steps): 3.9 min on 16 vCPUs (Intel Xeon).", "r²SCAN single point with band energies, 2 runs (20 atoms, 256 k-points, spin-polarised): 88 s (bands at 38 k-points) and 3.4 min (bands at 107 k-points) on 16 vCPUs (Intel Xeon).", "r²SCAN single point with band energies (20 atoms, 256 k-points, bands at 8 k-points, spin-polarised): 13 min on 4 vCPUs (Intel Xeon).", "Together these used 25 vCPU-hours."]}}